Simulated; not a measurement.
{"formula": "Ta3V2B6", "space_group": "Cmmm", "property": "plasma frequency and Fermi velocity", "method": {"name": "r²SCAN", "program": "The DFT code and BoltzTraP2 26.3.1", "known_error": "In our tests on 28 metals, its plasma frequencies missed the measured ones by 13% in the median and were mostly too high, most of all in the magnets Fe and FeSn, at 1.7 and 2.6 times the measured."}, "notes": ["BoltzTraP2 interpolated the bands from 872 irreducible k-points. The sums over the Fermi surface are at 300 K, without spin–orbit coupling. The plasma frequency is Drude's, unscreened. All electrons are taken to have one mean free path λ, which isn't calculated. Correlations that make electrons heavier are left out."], "values": {"plasma_frequency_eV": 4.52, "rms_fermi_velocity_1e5_m_per_s": 5.24, "resistivity_times_mean_free_path_1e-16_ohm_m2": 13.3, "lowest_plasma_frequency_eV": 4.23, "highest_plasma_frequency_eV": 4.68, "resistivity_times_mean_free_path_along_best_axis_1e-16_ohm_m2": 12.4, "resistivity_times_mean_free_path_along_worst_axis_1e-16_ohm_m2": 14.8}, "structure": {"cell": {"a": 3.076, "b": 22.086, "c": 3.199}, "sites": [["Ta", "2a", 0, 0, 0], ["Ta", "4j", 0, 0.1919, 0.5], ["V", "4i", 0, 0.3867, 0], ["B", "4i", 0, 0.2734, 0], ["B", "4j", 0, 0.084, 0.5], ["B", "4j", 0, 0.4586, 0.5]], "relaxed_in": "r²SCAN", "starting_structure": "a calculated one from the Open Quantum Materials Database"}, "ground_state": {"method": "r²SCAN", "program": "dft", "energy_above_hull_meV_per_atom": 16, "magnetic_order": "none"}, "notes_on_the_results": {"notes": ["The plasma frequency is 4.68 eV along b, 4.64 along a and 4.23 along c, with a root mean square of 4.52. On their own k-mesh, these sums have 0.28 states per eV and atom at the Fermi level.", "The resistivity times λ is 12.4 × 10⁻¹⁶ Ω m² along a, 13.1 along b and 14.8 along c, with a harmonic mean of 13.3."]}, "run_times": {"this_property": ["r²SCAN single point with band energies, 5 runs (11 atoms, 560 k-points): from 9 s (bands at 144 k-points) to 14 s (bands at 872 k-points) on 16 vCPUs (AMD EPYC), summing to 57 s.", "BoltzTraP2, band interpolation and Boltzmann transport, 3 runs (11 atoms, 6 bands): from 6 s (144 irreducible k-points) to 8 s (872 irreducible k-points) on 4 vCPUs (AMD EPYC), summing to 21 s.", "Together these used 17 vCPU-minutes."]}}